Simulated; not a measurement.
{"film": "amorphous SiO₂ of low density", "guest": "Rh", "method": "Plane-wave PAW DFT in our DFT code, at Γ, in fixed periodic cells with one added atom of the guest. Many starts were proposed by a learned potential, and r²SCAN found every structure here, with a cutoff of 330 eV, coarse grids and a held total spin. Energies are single points at those structures, with a free spin and the program's search for lower electronic states, in r²SCAN, r²SCAN+rVV10 and PBEsol at 570 eV, and in HSE06 and DD-PBE0 at 510 eV. (The cutoffs are smooth, and the program's warnings quote their upper ends, 10% higher.) Another method may prefer another site, spin or path than r²SCAN's. DD-PBE0 is PBE0 with 1/ε∞ of exact exchange, here 0.51. A full shell with a wide gap was tested for a magnetic state only in r²SCAN. There is no spin–orbit coupling, and no thermal or zero-point term. A cell's highest filled and lowest empty Kohn–Sham levels are given where they lie at the guest, shifted for its images, which can put them outside the gap.", "cells": "The film is modelled by 5 periodic cells, with no surface, which were chosen from 12 for a low energy and a wide gap. Each was built from chosen groups, with no dangling bond, by Wooten, Winer and Weaire's bond switching on our own rough springs, at a chosen 1.8 g/cm³, so its chemistry is assumed, and a deposited film has more defects. The learned potential PET-MAD-S 1.6 then relaxed each, with or without a brief anneal, and kept whichever of 60 or more local disturbances lowered it, and r²SCAN+rVV10 relaxed it to zero stress. This record uses 2 of them.", "check_against_measurements": "We found no measured energy of solution or charge level to check these against. Ten ions' bonds in silica, two silicate glasses and As₂Se₃ were a mean of 3.7% from those in X-ray absorption, and mostly too long, which missed our mark of 3%. The measured ions have compensating charges nearby, which these lack, and six are in a glass of another composition.", "known_errors": "Cells scatter by a median 0.14 eV, and in 10 trials another seed's first search moved the stablest energy by a mean of 0.15 eV (each about 6% of a typical one), and at worst by 0.65 eV. In cells four times as large, 9 energies at charge +1 moved by a mean of 0.02 eV (about 1%), 16 at +2 by 0.10 eV (2%), and 10 at higher charges by 0.25 eV (5%), and at worst by 0.53 eV. About a tenth of charged sites have a potential that is centred away from the guest, and can be further off. VASP's r²SCAN, at the same structures, differed from 21 energies of solution by a mean of 0.04 eV (1.5%). A search twice as hard found a site over 0.1 eV lower for 16 of 81 charges, and ended that much higher for 3. Real films have rarer and deeper sites, and other defects, than a few small cells do, and their density may differ.", "film_alone": {"atoms_in_a_cell": {"Si": 36, "O": 72}, "density_g_per_cm3": 1.97, "r²SCAN_permittivity_at_Γ_as_a_median_of_three_cells": {"static": 3.31, "optical": 1.98}, "gap_at_Γ_eV": {"r²SCAN": 6.48, "r²SCAN+rVV10": 6.36, "PBEsol": 5.73, "HSE06": 7.53, "DD-PBE0": 10.99}}, "definitions": "An energy of solution is that of moving one atom from its own crystal (fcc Rh, relaxed in each semilocal method on a dense mesh), or from the vacuum, to the lowest site found in a cell. Any electrons go to or from the middle of that method's gap. A real contact sets another Fermi level, and each eV higher adds the charge × 1 eV, so a negative energy needn't mean that the metal dissolves. A charge is the whole cell's, and needn't be the guest's oxidation state. Its images are corrected by Kumagai and Oba's scheme. Charges from −1 to +2 were tried. A learned potential relaxed over 100 starts in a cell, in its voids and its bonds, and at each charge r²SCAN relaxed the lowest few and some others. The guest replaces no atom, so a slow reaction with the film could end lower. A charge has values only if r²SCAN leaves no loose electron, hole or spin in the film in at least half of the cells, though the film's own bonds may take up or give a pair of electrons. A level under 0 or over the gap lies in a band. Two of the film's atoms count as bonded up to 0.33 Å over their covalent radii's sum, unless both are Si, Ge, B or P and they share two or more N, O or C neighbours. A bond is listed as broken or made only if their distance also changes by over 0.5 Å, and a metal's contacts with metals, Si or Ge aren't listed.", "stablest_charge_at_mid-gap": {"r²SCAN": "+1", "r²SCAN+rVV10": "+1", "PBEsol": "0", "HSE06": "+1", "DD-PBE0": "+1"}, "its_mean_energy_of_solution_eV": {"from_its_crystal": {"r²SCAN": 3.74, "r²SCAN+rVV10": 3.71, "PBEsol": 4.3}, "from_the_free_atom": {"r²SCAN": -1.67, "r²SCAN+rVV10": -2.07, "PBEsol": -2.37, "HSE06": -1.47, "DD-PBE0": -2.01}}, "references'_moments_μB": {"the_free_atom": 3.0}, "mean_charge_levels_over_the_valence_edge_eV": {"r²SCAN": {"+2/+1": 0.43, "+1/0": 3.33, "0/−1": 4.7}, "r²SCAN+rVV10": {"+2/+1": 0.43, "+1/0": 3.35, "0/−1": 4.66}, "PBEsol": {"+2/+1": 0.66, "+1/0": 2.39, "0/−1": 3.9}, "HSE06": {"+2/+1": 1.33, "+1/0": 4.27, "0/−1": 5.7}, "DD-PBE0": {"+2/+1": 3.18, "+1/0": 7.07, "0/−1": 8.25}}, "methods_agree_on": {"the_stablest_charge": false, "the_sign_from_its_crystal": true, "the_sign_from_the_free_atom": true}, "by_charge": {"−1": {"mean_from_its_crystal_eV": {"r²SCAN": 5.29, "r²SCAN+rVV10": 5.36, "PBEsol": 5.34}, "mean_from_the_free_atom_eV": {"r²SCAN": -0.11, "r²SCAN+rVV10": -0.43, "PBEsol": -1.33, "HSE06": 0.96, "DD-PBE0": 2.32}, "r²SCAN_lowest_sites": {"cell 1": {"from_its_crystal_eV": 5.33, "charge_correction_in_that_eV": 0.47, "film's_bonds_changed": {"broken": {"Si–O": 1}}, "neighbours_Å": "O 2.00, O 2.10, Si 2.17", "guest's_Bader_charge_e": -0.54, "cell's_moment_μB": 0, "highest_filled_level": {"over_the_film's_valence_edge_eV": 5.22, "share_on_the_guest": 0.83}, "atoms_within_3.6_Å_of_the_guest_xyz": "O 0.45 1.42 -1.33; O -0.86 -1.39 1.33; Si 1.80 -1.16 -0.33; Si -0.29 -2.62 0.37; Si 0.39 2.74 -0.48; O -0.87 2.77 0.62; O 1.30 -2.72 0.10; O -1.34 -2.82 -0.87; O 2.43 -1.38 -1.83; O 3.25 -0.84 0.39; Si -1.43 -1.41 2.84"}, "cell 2": {"from_its_crystal_eV": 5.25, "charge_correction_in_that_eV": 0.49, "film's_bonds_changed": {"broken": {"Si–O": 1}}, "neighbours_Å": "O 2.03, Si 2.18, O 2.23, O 2.50", "guest's_Bader_charge_e": -0.52, "cell's_moment_μB": 0, "highest_filled_level": {"over_the_film's_valence_edge_eV": 5.03, "share_on_the_guest": 0.83}, "atoms_within_3.6_Å_of_the_guest_xyz": "O -1.06 -0.51 -1.65; Si -1.76 1.30 0.06; O 1.30 0.28 1.79; O 1.37 -2.08 -0.25; Si -0.09 0.08 -2.76; Si 0.33 -0.71 2.71; Si 0.28 -2.88 0.68; O 1.38 -0.71 -2.60; O 0.10 -2.19 2.12; Si 1.52 -2.16 -1.89; O -1.98 2.06 1.55; O -1.09 -0.03 3.07; O -1.83 2.54 -1.03; O 0.00 1.74 -2.83; O -3.25 0.61 -0.28; O -1.05 -3.21 -0.20; Si 2.56 1.31 1.98"}}}, "0": {"mean_from_its_crystal_eV": {"r²SCAN": 3.83, "r²SCAN+rVV10": 3.89, "PBEsol": 4.3}, "mean_from_the_free_atom_eV": {"r²SCAN": -1.58, "r²SCAN+rVV10": -1.9, "PBEsol": -2.37, "HSE06": -0.97, "DD-PBE0": -0.44}, "r²SCAN_lowest_sites": {"cell 1": {"from_its_crystal_eV": 4.0, "film's_bonds_changed": {"broken": {"Si–O": 1}}, "neighbours_Å": "O 1.93, O 2.10, Si 2.24", "guest's_Bader_charge_e": -0.02, "cell's_moment_μB": 1.0, "guest's_Hirshfeld_moment_μB": 0.87, "highest_filled_level": {"over_the_film's_valence_edge_eV": 2.6, "share_on_the_guest": 0.78}, "lowest_empty_level": {"over_the_film's_valence_edge_eV": 3.91, "share_on_the_guest": 0.8}, "atoms_within_3.6_Å_of_the_guest_xyz": "O 0.70 1.33 -1.22; O -0.93 -1.50 1.14; Si 1.69 -1.37 -0.51; O -1.02 2.53 0.46; Si 0.31 2.71 -0.53; Si -0.53 -2.86 0.25; O 1.03 -2.85 -0.13; O 2.55 1.15 1.57; O 3.08 -1.11 0.28; O 2.26 -1.50 -2.01; O -1.53 -2.86 -1.01; Si -1.59 -1.52 2.65"}, "cell 2": {"from_its_crystal_eV": 3.66, "film's_bonds_changed": {"broken": {"Si–O": 1}}, "neighbours_Å": "O 1.97, Si 2.20, O 2.23", "guest's_Bader_charge_e": 0.01, "cell's_moment_μB": 1.0, "guest's_Hirshfeld_moment_μB": 0.91, "highest_filled_level": {"over_the_film's_valence_edge_eV": 2.84, "share_on_the_guest": 0.73}, "lowest_empty_level": {"over_the_film's_valence_edge_eV": 4.13, "share_on_the_guest": 0.81}, "atoms_within_3.6_Å_of_the_guest_xyz": "O -0.63 -1.18 -1.44; Si 2.09 -0.68 -0.09; O 0.70 1.43 1.57; O 0.28 -2.63 1.34; O 2.79 -0.21 1.32; O 2.86 0.08 -1.30; O 0.29 2.01 -2.45; O -0.27 3.21 -0.06; Si 2.35 1.25 1.82; Si -0.01 -1.72 -2.79; O 2.35 -2.28 -0.17; Si -0.02 2.93 1.52; O -2.79 1.83 0.69; Si -0.72 2.97 -1.62"}}}, "+1": {"mean_from_its_crystal_eV": {"r²SCAN": 3.74, "r²SCAN+rVV10": 3.71, "PBEsol": 4.77}, "mean_from_the_free_atom_eV": {"r²SCAN": -1.67, "r²SCAN+rVV10": -2.07, "PBEsol": -1.9, "HSE06": -1.47, "DD-PBE0": -2.01}, "r²SCAN_lowest_sites": {"cell 1": {"from_its_crystal_eV": 3.75, "charge_correction_in_that_eV": 0.4, "film's_bonds_changed": "none", "neighbours_Å": "O 2.31, O 2.36, O 2.42, O 2.42, O 2.51", "guest's_Bader_charge_e": 0.72, "cell's_moment_μB": 2.0, "guest's_Hirshfeld_moment_μB": 1.78, "highest_filled_level": {"over_the_film's_valence_edge_eV": 1.34, "share_on_the_guest": 0.87}, "lowest_empty_level": {"over_the_film's_valence_edge_eV": 3.35, "share_on_the_guest": 0.86}, "atoms_within_3.6_Å_of_the_guest_xyz": "O -1.81 -1.27 -0.68; O -0.71 2.23 -0.31; O 2.21 0.55 0.80; O 1.20 -1.76 1.15; O 1.83 0.00 -1.72; Si 1.90 -0.54 1.99; Si 2.99 0.08 -0.57; O 0.85 0.13 2.99; O -3.03 0.88 -0.26; Si -2.33 2.28 0.05; Si -1.34 -2.75 -1.17; O 0.42 2.03 -2.63; Si 1.22 -3.13 0.24; Si 0.16 3.08 -1.44; Si -3.32 -0.68 -0.41; O -0.35 -3.41 -0.07; Si 1.50 0.92 -3.05"}, "cell 2": {"from_its_crystal_eV": 3.72, "charge_correction_in_that_eV": 0.43, "film's_bonds_changed": "none", "neighbours_Å": "O 2.35, O 2.42, O 2.46, O 2.47, O 2.50", "guest's_Bader_charge_e": 0.73, "cell's_moment_μB": 2.0, "guest's_Hirshfeld_moment_μB": 1.8, "highest_filled_level": {"over_the_film's_valence_edge_eV": 1.25, "share_on_the_guest": 0.91}, "lowest_empty_level": {"over_the_film's_valence_edge_eV": 3.44, "share_on_the_guest": 0.88}, "atoms_within_3.6_Å_of_the_guest_xyz": "O 0.38 -0.19 -2.31; O -0.21 -0.43 2.37; O -0.35 -2.33 0.72; O -2.43 0.43 -0.09; O 0.92 1.99 -1.20; Si -1.08 -1.79 2.07; O 2.35 -0.36 1.97; Si 0.64 1.39 -2.70; Si -0.52 -1.51 -2.71; O -2.02 -1.02 -2.43; O 3.13 1.13 -0.04; O -0.18 -2.80 -1.82; Si 2.28 2.46 -0.42; Si 1.25 -0.52 3.13; O -2.61 -1.45 1.79; Si -0.07 -3.50 -0.39; Si -3.40 -0.69 0.62"}}}, "+2": {"mean_from_its_crystal_eV": {"r²SCAN": 6.54, "r²SCAN+rVV10": 6.46, "PBEsol": 6.98}, "mean_from_the_free_atom_eV": {"r²SCAN": 1.13, "r²SCAN+rVV10": 0.68, "PBEsol": 0.31, "HSE06": 0.96, "DD-PBE0": 0.3}, "r²SCAN_lowest_sites": {"cell 1": {"from_its_crystal_eV": 6.58, "charge_correction_in_that_eV": 1.75, "film's_bonds_changed": "none", "neighbours_Å": "O 2.04, O 2.04, O 2.11, O 2.18, O 2.62", "guest's_Bader_charge_e": 1.11, "cell's_moment_μB": 1.0, "guest's_Hirshfeld_moment_μB": 0.89, "highest_filled_level": {"over_the_film's_valence_edge_eV": -1.46, "share_on_the_guest": 0.73}, "lowest_empty_level": {"over_the_film's_valence_edge_eV": 0.06, "share_on_the_guest": 0.83}, "atoms_within_3.6_Å_of_the_guest_xyz": "O 1.69 -0.98 -0.56; O 0.94 0.98 1.52; O -1.03 -1.11 -1.47; O -1.54 0.73 1.36; O -0.07 -2.59 0.42; Si -1.49 -2.31 -0.39; Si -0.44 1.60 2.26; Si 1.55 -2.49 0.21; O -2.53 -1.60 0.61; O 2.96 1.27 -0.12; Si 3.10 -0.11 -0.94; Si -2.86 -0.32 1.55; Si 2.44 1.77 1.30; Si -0.33 -1.62 -2.93; O 0.75 -0.55 -3.31; O 0.90 1.97 -2.80"}, "cell 2": {"from_its_crystal_eV": 6.5, "charge_correction_in_that_eV": 1.69, "film's_bonds_changed": "none", "neighbours_Å": "O 2.06, O 2.12, O 2.15, O 2.16", "guest's_Bader_charge_e": 1.17, "cell's_moment_μB": 1.0, "guest's_Hirshfeld_moment_μB": 0.96, "lowest_empty_level": {"over_the_film's_valence_edge_eV": -0.29, "share_on_the_guest": 0.89}, "atoms_within_3.6_Å_of_the_guest_xyz": "O -1.46 -1.12 -0.92; O -1.38 1.13 1.16; O 1.06 1.68 0.82; O 1.46 -1.40 -0.78; Si -0.34 2.41 1.42; O 2.59 -0.53 1.46; O -2.52 -1.20 1.42; Si -1.51 -1.06 -2.62; Si 2.91 -1.39 0.10; Si -2.54 -1.99 0.04; Si -2.42 0.19 2.18; O -0.04 -1.58 -2.98; Si 1.20 -2.28 -2.21; O -1.71 0.48 -3.05"}}}}, "run_times": ["the guest's starting places, by geometry alone, 2 runs: 17 s each on 4 vCPUs (Intel Xeon).", "relaxations with a learned potential, and not DFT, 16 runs (109 atoms): 6 to 30 s each on one shared H100.", "relaxations at each charge, in r²SCAN at the searches' cutoff, in our DFT code, 2 runs (109 atoms): 226 s each on one H100.", "single points in r²SCAN, then r²SCAN+rVV10, then PBEsol, with the search for lower states, in our DFT code, 10 runs (108 to 109 atoms): 68 to 382 s each on 8 vCPUs (AMD EPYC, AMD EPYC 9755, Intel Xeon, Intel Xeon 6975P-C).", "single points in HSE06, then DD-PBE0, with the search for lower states, in our DFT code, 2 runs (108 atoms): 13 to 14 s each on one H200.", "relaxations at each charge, in r²SCAN at the searches' cutoff, in our DFT code (109 atoms): 867 s on 4 vCPUs (AMD EPYC).", "single points in HSE06, then DD-PBE0, with the search for lower states, in our DFT code, 8 runs (109 atoms): 36 to 45 s each on one H100.", "relaxations of the film with the guest taken out, in r²SCAN at the searches' cutoff, in our DFT code, 2 runs (108 atoms): 196 to 301 s each on 4 vCPUs (AMD EPYC, AMD EPYC 9755).", "the free atom in r²SCAN, in our DFT code (1 atoms): 34 s on 8 vCPUs (AMD EPYC).", "the free atom in r²SCAN+rVV10, in our DFT code (1 atoms): 91 s on 8 vCPUs (Intel Xeon).", "the free atom in PBEsol, in our DFT code (1 atoms): 21 s on 8 vCPUs (AMD EPYC).", "the free atom in HSE06, in our DFT code (1 atoms): 59 s on 8 vCPUs (Intel Xeon).", "the free atom in DD-PBE0, in our DFT code (1 atoms): 60 s on 8 vCPUs (AMD EPYC).", "the guest's own crystal, relaxed in r²SCAN, in our DFT code (1 atoms): 12 s on 8 vCPUs (AMD EPYC).", "the guest's own crystal, relaxed in r²SCAN+rVV10, in our DFT code (1 atoms): 25 s on 8 vCPUs (Intel Xeon).", "the guest's own crystal, relaxed in PBEsol, in our DFT code (1 atoms): 13 s on 8 vCPUs (AMD EPYC)."]}